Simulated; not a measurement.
{"formula": "LiBiZnF6", "space_group": "P-31c", "property": "refractive index and optical absorption", "method": {"name": "r²SCAN by independent particles, moved to HSE06's gap, without excitons, local fields, phonons or spin–orbit coupling", "program": "dft", "known_error": "In our tests on 54 crystals with direct gaps over 1.2 eV, it missed the refractive index measured below the gap by 3% on average, while Abbe numbers were about a quarter too high, and absorption near the edge was often only half the measured."}, "notes": ["The onsets share the error of HSE06's gap. In our tests on 56 compounds of Tl, Pb or Bi, HSE06 without spin–orbit coupling missed the measured gap by 0.5 eV on average, and was usually too wide.", "Coordinates of k are in the reciprocal axes of the conventional cell.", "The remaining notes are on the crystal's structure and ground state.", "Without spin–orbit coupling, the gap in r²SCAN of a compound of Pb, Bi or Po can be far wider than the real one, as it is in PbTe and Bi₂Te₃.", "With spin–orbit coupling a gap in r²SCAN is usually too narrow, so it needn't be nearer the real one than the gap without."], "caution": "Some of these results are doubtful; see the notes after them.", "structure": {"cell": {"a": 5.184, "c": 9.937}, "sites": [["Li", "2c", "1/3", "2/3", 0.25], ["Bi", "2b", 0, 0, 0], ["Zn", "2d", "2/3", "1/3", 0.25], ["F", "12i", -0.0009, 0.3535, 0.6371]], "relaxed_in": "r²SCAN", "starting_structure": "a calculated one from the Alexandria database"}, "values": {"refractive_index_at_long_wavelengths": 1.63, "electronic_permittivity": 2.66, "refractive_index_at_589_nm": 1.65, "refractive_index_at_589_nm_by_polarisation": {"across c": 1.65, "along c": 1.66}, "birefringence_at_long_wavelengths": 0.009, "birefringence_at_589_nm": 0.01, "abbe_number": 44, "onset_of_direct_absorption_at_1_per_μm_eV": 6.44, "onset_above_band_gap_eV": 0.41, "onset_of_direct_absorption_at_10_per_μm_eV": 6.47, "direct_absorption_at_589_nm_per_μm": 0, "efficiency_of_an_ideal_solar_cell_0.5_μm_thick_by_direct_absorption_percent": 0.0}, "ground_state": {"method": "r²SCAN", "program": "dft", "energy_above_hull_meV_per_atom": 21, "magnetic_order": "none"}, "notes_on_the_results": {"notes": ["Every transition is moved up by 1.05 eV, which makes the least direct gap 6.44 eV, as in HSE06. The band gap in HSE06 is 6.03 eV, and without phonons nothing is absorbed between the two.", "The transition across r²SCAN's least direct gap, at a point near k = (0.38, 0.25, 0.27), is allowed: its Kane energy 2|p|²/m is 1.77 eV, as a mean over polarisations (2.7 across c and 0.00 along c).", "The polarisations' onsets lie close together: their spread, from where one reaches 1 per μm to where all do, is 0.06 eV.", "Up to 13 eV, the mean ε₂, smoothed by 0.1 eV, has peaks of 3.6 at 7.6 eV, 3.0 at 8.4 eV, 2.6 at 9.6 eV and 1.1 at 11.5 eV.", "Spin–orbit coupling, which is left out, narrows the least direct gap by 1.22 eV, and may move the onsets by as much."]}, "run_times": {"this_property": ["HSE06 single point with band energies (18 atoms, 32 k-points, bands at 2 k-points): 25 s on 16 vCPUs (Intel Xeon).", "r²SCAN single point with independent-particle optics (18 atoms, 75 k-points, 124 bands, k·p interpolation between the k-points): 50 s on 4 vCPUs (Intel Xeon).", "r²SCAN single point with independent-particle optics (18 atoms, 75 k-points, 1 k-point for the optics, 34 empty bands): 17 s on 4 vCPUs (Intel Xeon).", "Together these used 11 vCPU-minutes."]}}